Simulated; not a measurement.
{"formula": "La3BiTe6", "space_group": "Cmc2_1", "property": "refractive index and optical absorption", "method": {"name": "r²SCAN with spin–orbit coupling, by independent particles, with the shift that would give HSE06's gap without the coupling, and without excitons, local fields or phonons", "program": "dft", "known_error": "In our tests it missed 15 measured gaps of compounds of Tl, Pb or Bi by 0.4 eV on average, mostly too low, and eight refractive indices were 4% too high."}, "notes": ["Each transition is smeared by 0.1 eV, which limits how well an onset is placed.", "The remaining notes are on the crystal's structure and ground state.", "The ground state's band edges weren't searched for again with spin–orbit coupling, so its gap with that may be too wide. The ground state's two gaps alone don't show whether spin–orbit coupling has inverted the bands.", "Without spin–orbit coupling, the gap in r²SCAN+rVV10 of a compound of Pb, Bi or Po can be far wider than the real one, as it is in PbTe and Bi₂Te₃.", "With spin–orbit coupling a gap in r²SCAN+rVV10 is usually too narrow, unless the bands are inverted, so it needn't be nearer the real one than the gap without."], "caution": "Some of these results are doubtful; see the notes after them.", "structure": {"cell": {"a": 12.348, "b": 15.447, "c": 7.78}, "sites": [["La", "4a", 0, 0.094, 0], ["La", "8b", 0.182, 0.4009, 0.1134], ["Bi", "4a", 0, 0.3233, 0.6282], ["Te", "4a", 0, 0.2648, 0.2577], ["Te", "4a", 0, 0.4946, 0.8697], ["Te", "8b", 0.1655, 0.0367, 0.3034], ["Te", "8b", 0.1703, 0.2362, 0.8277]], "relaxed_in": "r²SCAN+rVV10", "starting_structure": "a calculated one from the Alexandria database"}, "values": {"refractive_index_at_long_wavelengths": 3.3, "electronic_permittivity": 10.9, "refractive_index_at_589_nm": 3.54, "refractive_index_at_589_nm_by_polarisation": {"along a": 3.59, "along b": 3.54, "along c": 3.5}, "birefringence_at_long_wavelengths": 0.399, "birefringence_at_589_nm": 0.091, "abbe_number": null, "onset_of_direct_absorption_at_1_per_μm_eV": 1.09, "onset_above_band_gap_eV": 0.32, "onset_of_direct_absorption_at_10_per_μm_eV": 1.4, "direct_absorption_at_589_nm_per_μm": 18, "efficiency_of_an_ideal_solar_cell_0.5_μm_thick_by_direct_absorption_percent": 20.6}, "ground_state": {"method": "r²SCAN+rVV10", "program": "dft", "energy_above_hull_meV_per_atom": 87, "magnetic_order": "none"}, "notes_on_the_results": {"notes": ["Every transition is moved up by 0.24 eV, which without the coupling would make the least direct gap 1.11 eV, as in HSE06. The coupling narrows r²SCAN's least direct gap by 0.23 eV, to 0.63 eV, which the shift makes 0.88 eV. It narrows r²SCAN's band gap by 0.30 eV, and the same change turns the 1.07 eV in HSE06 into 0.77 eV.", "Some polarisation reaches 1 per μm at 1.03 eV, and at 1.15 eV all of them do, a spread of 0.12 eV. By axis, it is first reached at 1.15 eV along a, 1.10 eV along b and 1.03 eV along c.", "Up to 8 eV, the mean ε₂, smoothed by 0.1 eV, has a peak of 11 at 3.2 eV.", "Light of 589 nm lies above the direct gap, so the index there is the real part of a complex one, which we haven't tested and which can change fast with the wavelength. The mean index rises by 0.0966 from 656 to 486 nm, for an Abbe number of 26.3, which doesn't count, since the crystal absorbs at or near those wavelengths.", "Sunlight (AM1.5G) offers 56.4 mA/cm² above the band gap of 0.77 eV, of which a film 500 nm thick on a mirror, with no reflection at its front, absorbs 46.2 by direct transitions. With only the radiative loss of a perfect absorber with that gap, a film's efficiency would be 20.6%.", "Without the coupling, by the same functional and shift, absorption would reach 1 per μm at 1.50 eV, which is 0.43 eV above its band gap of 1.07 eV; the spread between polarisations would be 0.17 eV; at 589 nm the absorption would be 15 per μm and the index 3.78; a film's efficiency would be 21.4%.", "The coupling could be strong enough here to have inverted the bands, which this crystal's symmetry wouldn't show. If it has, this isn't an ordinary insulator's spectrum. r²SCAN misplaces the f levels of La, so the transitions from or to them are unreliable."]}, "run_times": {"this_property": ["r²SCAN single point, 2 runs (20 atoms): 42 s (3×3×3 k-mesh) and 74 s (54 k-points) on 4 vCPUs (Intel Xeon).", "r²SCAN single point with band energies, 2 runs (20 atoms, 36 k-points): 12 s (bands at 8 k-points) and 59 s (bands at 56 k-points) on 16 vCPUs.", "HSE06 single point with band energies (20 atoms, 16 k-points, bands at 1 k-point): 44 s on 32 vCPUs (Intel Xeon).", "r²SCAN+SOC single point with band energies (20 atoms, 24 k-points, with a search for the band edges over many further k-points): 79 s on 16 vCPUs (Intel Xeon).", "r²SCAN+SOC ground state and band symmetries (20 atoms, 4×4×4 k-mesh): 14 min on 16 vCPUs (Intel Xeon).", "r²SCAN+SOC single point with independent-particle optics (20 atoms, 54 k-points, 432-point k-mesh for the optics, 682 bands): 30 min on 16 vCPUs (Intel Xeon).", "r²SCAN single point with independent-particle optics (20 atoms, 54 k-points, 432-point k-mesh for the optics, 341 bands): 6.2 min on 16 vCPUs (Intel Xeon).", "r²SCAN single point with independent-particle optics (20 atoms, 54 k-points, 341 bands, k·p interpolation between the k-points): 7.9 min on 4 vCPUs (Intel Xeon).", "Together these used 15 vCPU-hours."]}}